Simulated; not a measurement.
{"step": "H in the O vacancy → the vacancy + H on a nearby anion, in a cell of charge +1", "site": "a vacancy of O", "place": "5.7 Å into the amorphous HfO₂ from interface 1, amorphous InGaZnO₄ under amorphous HfO₂", "stack": "amorphous HfO₂ on amorphous InGaZnO₄", "series": ["the reactions of one O vacancy (at O221, a vacancy of O) in a stack of amorphous HfO₂ on amorphous InGaZnO₄, by the reagent", "the step H in the O vacancy → the vacancy + H on a nearby anion, in a cell of charge +1, at the O vacancy of amorphous HfO₂ in a stack of amorphous HfO₂ on amorphous InGaZnO₄, by its depth at interface 1, amorphous InGaZnO₄ under amorphous HfO₂", "H in the O vacancy → the vacancy + H on a nearby anion, in a cell of charge +1, at the vacancy that O221 leaves in a stack of amorphous HfO₂ on amorphous InGa₃Zn₂O₈, and in stacks made from the same glass, by the channel's share of In among In and Ga"], "model": "The clean cell has 260 atoms and is 11.0 × 11.0 Å in the plane. It repeats 14 Å of amorphous InGaZnO₄ and 12 Å of amorphous HfO₂, with no vacuum. The periodic stack has 14 Å of amorphous InGaZnO₄ and 12 Å of amorphous HfO₂, with two abrupt interfaces and no hydrogen. Both glasses were melted and quenched together, with walls to keep their cations from mixing, on the learned potential NEP89, and then annealed on the learned potential PET-MAD, while a restraint kept the layers from polarising along the normal. This one was chosen from 8 that r²SCAN relaxed, by their energies, gaps, built-in fields and odd coordinations. r²SCAN aged it by keeping whichever of 280 local disturbances lowered it, and relaxed its atoms and its period at a fixed area. It is one model of many possible local structures.", "method": "Plane-wave PAW DFT in our DFT code, with waves that fade out about a cutoff of 510 eV and end at 561, the one k-point (¼, ¼, ¼) and 0.01 eV of Gaussian smearing. A model of springs sketched routes for this step, with its possible partners and the sides from which they meet. A learned potential followed those, and proposed 4 routes. The meta-GGA r²SCAN took a single point at each one's top, and relaxed the ends of each, with all atoms free in a fixed lattice. It ran a climbing-image nudged elastic band of five inner images on 2 of them, and the one with about the lowest top is given, with a preference for the named bonds and for low ends. The values in the screened hybrid HSE06 and the double range-separated hybrid HISS are single points on r²SCAN's structures. A charge's periodic images are removed by this study's own solution of Komsa and Pasquarello's model for layered dielectrics. A band edge is the bulk's in the same functional, lined up by the potential in its layer. Every functional's start, top and end were solved with a search for lower electronic states. This is one step at one site of one model, and another mechanism can be lower. The energies have no vibrations, tunnelling or temperature.", "known_errors": "Against 10 measured activation energies of H₂'s reaction with dangling bonds and of the H's loss, with zero-point terms, HSE06 was 0.35 eV off on average (16% of their size). That missed our marks, but beat predicting no change between like cases. The others' mean misses were: HISS 0.36 eV (17%), r²SCAN 0.39 eV (18%). At the Si and Ge of a channel, its barriers counted from H₂ in the gas were on average 0.33 eV too low (21%), and its energies to free an H atom 0.48 eV too high (18%). Some of the measured barriers count from H₂ dissolved in the oxide, which could move that first error by 0.1 eV (6%) either way. Those are all in Si, SiGe, SiC or SiO₂, and no other material's, passivant's or step's energy was checked. In 162 cases drawn at random, a wider search from another seed found a top over 0.1 eV lower in r²SCAN for 11, by up to 1.05 eV (65% of its barrier). In 124 cases, VASP's r²SCAN barrier on the same structures differed by 0.01 eV on average (0.9%).", "notes": ["In r²SCAN the program warned that an end may lie above its minimum, which would make the barrier from it too low.", "In r²SCAN an atom over 5 Å away moves by over 0.4 Å between the ends, so the energies may include a change in the stack itself.", "The hybrids' values are single points on r²SCAN's path.", "In HSE06, HISS and r²SCAN the top has an electron in the stack's own bands, or on atoms further from the site. Its energy then may depend on this thin cell, so no barrier or reaction energy uses it.", "In HSE06, HISS and r²SCAN the end has two electrons in the stack's own bands, or on atoms further from the site. Its energy then may depend on this thin cell, so no barrier or reaction energy uses it."], "conventions": "The reaction energy is the end's less the start's. Each is this route's own local minimum, with the reactants or the products side by side, and their lowest form can lie well under it. Atoms keep their numbers in the clean stack, but for added ones and the site's own H, which follow those, and z runs across the layers. Each near atom is given in one periodic image, so a bond may cross the cell's edge. An IAO charge is an atom's charge in our DFT code's intrinsic atomic orbitals. This thin cell's gap is wider than the bulk's, so it can hold a carrier on atoms that it would leave in a thick layer.", "bonds_in_r²SCAN": {"broken": ["In24–O231", "In32–O233", "Hf156–O254", "Hf159–O198", "Hf164–H261", "Hf167–H261", "Hf177–O239"], "formed": ["Hf146–O239", "Hf152–O231", "O198–H261"]}, "paths": {"r²SCAN": {"note": "These energies are of the electronic state that the band followed. With the atoms unmoved, the search for lower states lowered the top by 0.35 eV. Only the start, top and end were searched.", "distance_along_it_angstrom": [0.0, 0.89, 1.74, 2.49, 3.43, 4.18, 5.06], "uncorrected_energy_eV": [0.0], "lengths_angstrom": {"In24–O231": [2.26, 2.26, 2.93, 2.98, 3.02, 3.06, 3.07], "In32–O233": [2.33, 2.34, 2.61, 2.69, 2.72, 2.76, 2.87], "Hf146–O239": [3.01, 2.27, 2.25, 2.27, 2.25, 2.23, 2.21], "Hf152–O231": [3.07, 3.06, 2.36, 2.32, 2.28, 2.24, 2.23], "Hf156–O254": [2.27, 2.27, 2.28, 2.28, 2.38, 2.53, 2.86], "Hf159–O198": [2.25, 2.23, 2.22, 2.19, 2.28, 2.59, 2.61], "Hf164–H261": [1.98, 2.01, 2.0, 1.94, 2.01, 2.5, 2.59], "Hf167–H261": [2.17, 2.14, 2.14, 2.7, 3.37, 3.84, 4.32], "Hf177–O239": [2.33, 2.98, 2.99, 3.0, 3.0, 3.01, 2.99], "O198–H261": [2.86, 2.87, 2.84, 2.41, 1.41, 0.98, 0.98]}}}, "hydrogen's_vibrations_in_r²SCAN": {"moving_atoms_with_all_others_held": ["H261"], "harmonic_modes_per_cm": {"start": [734, 1018, 1382], "top": ["1319i", 631, 1281], "end": [564, 1026, 3443]}, "zero_point_energy_to_add_eV": {"barrier": {"H": -0.076, "D": -0.054}, "reverse_barrier": {"H": -0.193, "D": -0.137}, "reaction_energy": {"H": 0.118, "D": 0.083}}}, "electrons_in_HSE06": {"gap of amorphous InGaZnO₄, eV": 2.62, "start": {"iao_charges": {"H261": -0.33, "Hf164": 1.55, "Hf167": 1.5, "Hf176": 1.59, "O198": -0.82}, "localised orbitals over the valence edge of amorphous InGaZnO₄": [{"eV": 0.35, "spin": "both", "filling": 1.0, "largest_shares": {"H261": 0.33, "O254": 0.07, "O201": 0.05}}]}, "top": {"iao_charges": {"H261": 0.06, "Hf164": 1.48, "Hf167": 1.52, "Hf176": 1.57, "O198": -0.78}, "hirshfeld_spins": {"H261": 0.26, "O198": 0.23, "Hf164": 0.23}}, "end": {"iao_charges": {"H261": 0.39, "Hf164": 1.6, "Hf167": 1.52, "Hf176": 1.56, "O198": -0.81}}}, "ends_in_r²SCAN": {"start": [{"atom": "H261", "bonds_angstrom": {"Hf164": 1.982, "Hf167": 2.17}, "bond_angles_degrees": [118.4]}, {"atom": "Hf164", "bonds_angstrom": {"H261": 1.982, "O248": 2.055, "O198": 2.11, "O88": 2.13, "O73": 2.244, "O117": 2.304, "O201": 2.422}}, {"atom": "Hf167", "bonds_angstrom": {"O92": 2.032, "O254": 2.046, "O201": 2.099, "O139": 2.127, "O243": 2.165, "H261": 2.17, "O246": 2.371}}, {"atom": "Hf176", "bonds_angstrom": {"O126": 2.03, "O131": 2.09, "O138": 2.1, "O254": 2.106, "O216": 2.109, "O208": 2.175}}, {"atom": "O198", "bonds_angstrom": {"Hf164": 2.11, "Hf146": 2.151, "Hf159": 2.25}, "bond_angles_degrees": [95.7, 100.8, 151.9]}], "end": [{"atom": "H261", "bonds_angstrom": {"O198": 0.977}}, {"atom": "Hf164", "bonds_angstrom": {"O88": 2.021, "O248": 2.046, "O73": 2.055, "O117": 2.16, "O198": 2.164, "O201": 2.281}}, {"atom": "Hf167", "bonds_angstrom": {"O92": 1.982, "O254": 1.997, "O139": 2.128, "O201": 2.135, "O243": 2.141, "O246": 2.292}}, {"atom": "Hf176", "bonds_angstrom": {"O254": 2.031, "O126": 2.037, "O138": 2.081, "O216": 2.085, "O131": 2.165, "O208": 2.186}}, {"atom": "O198", "bonds_angstrom": {"H261": 0.977, "Hf164": 2.164, "Hf146": 2.397}, "bond_angles_degrees": [93.9, 104.8, 113.9]}]}, "near_atoms_in_r²SCAN_angstrom": {"start": {"H261": [0.62, -1.33, 0.33], "O198": [-0.38, 0.88, -1.19], "Hf164": [1.33, -0.36, -1.24], "O131": [-1.33, 1.01, 1.55], "O201": [-0.17, -2.17, -1.77], "O248": [2.59, 0.67, 0.02], "Hf159": [-1.99, 1.99, -0.08], "Hf176": [-1.05, -0.68, 2.73], "O254": [-1.18, -2.49, 1.66], "O126": [0.9, -1.15, 3.08], "Hf167": [-0.28, -3.29, 0.0], "O73": [1.99, 1.54, -2.24], "Hf146": [0.31, 2.57, -2.33], "O88": [2.8, -1.9, -1.15], "O64": [-0.45, 3.41, -0.58], "O202": [3.1, -1.71, 1.44], "O129": [-3.12, 1.38, -1.95], "O117": [1.77, -1.2, -3.34], "O84": [-0.83, 1.74, -3.76], "O92": [1.33, -3.94, 1.06], "O239": [2.38, 3.9, -0.59], "Hf174": [0.13, -2.24, -3.72], "Hf168": [3.51, 2.28, -0.99], "Hf166": [1.91, -2.85, 2.65], "Hf156": [-1.43, -4.12, 3.21], "Hf177": [4.14, 4.91, 0.54], "Hf152": [4.54, 0.83, 6.79], "O231": [3.21, 1.02, 9.56], "O233": [-5.37, 1.53, 8.38], "In32": [4.12, 3.13, 9.13], "In24": [3.56, 1.17, 11.79]}, "top, those over 0.1 Å from the start": {"H261": [0.0, 0.0, 0.0], "O198": [-0.36, 0.91, -1.01], "Hf164": [1.48, -0.33, -1.32], "O131": [-1.4, 1.09, 1.59], "O201": [-0.06, -2.1, -1.66], "Hf159": [-2.09, 2.05, -0.06], "O254": [-1.18, -2.4, 1.59], "O73": [2.02, 1.43, -2.3], "Hf146": [0.43, 2.67, -2.16], "O64": [-0.64, 3.5, -0.57], "O202": [3.02, -1.7, 1.36], "O84": [-0.78, 1.73, -3.57], "O92": [1.31, -3.81, 1.07], "O239": [1.96, 3.62, -0.81], "Hf177": [4.25, 4.96, 0.59], "Hf152": [4.45, 0.86, 6.91], "O231": [3.35, 1.0, 8.91], "O233": [-5.12, 1.35, 8.24], "In24": [3.59, 1.17, 11.91]}, "end, those over 0.1 Å from the start": {"H261": [0.02, 0.97, 0.12], "O198": [-0.12, 0.84, -0.83], "Hf164": [1.59, -0.33, -1.48], "O131": [-1.38, 1.13, 1.56], "O201": [0.06, -2.02, -1.64], "Hf159": [-2.22, 2.15, -0.01], "O254": [-1.15, -2.11, 1.35], "O73": [2.08, 1.46, -2.35], "Hf146": [0.48, 2.74, -2.18], "O88": [2.89, -1.86, -1.23], "O64": [-0.62, 3.43, -0.56], "O202": [2.98, -1.69, 1.3], "O117": [1.86, -1.22, -3.42], "O84": [-0.71, 1.64, -3.45], "O92": [1.28, -3.79, 1.07], "O239": [1.97, 3.62, -0.81], "Hf166": [1.96, -2.78, 2.72], "Hf156": [-1.43, -4.21, 3.28], "Hf177": [4.22, 5.0, 0.6], "Hf152": [4.43, 0.86, 6.92], "O231": [3.35, 1.02, 8.86], "O233": [-5.08, 1.26, 8.19], "In32": [4.02, 3.2, 9.11], "In24": [3.58, 1.17, 11.93]}}, "other_routes_in_r²SCAN": ["Its top lies 0.03 eV over the given one's."], "run_times": ["r²SCAN relaxation in our DFT code (260 atoms): 120 s on 16 vCPUs (AMD EPYC).", "r²SCAN single point with a search for lower states in our DFT code, 4 runs (260 atoms): 162 to 775 s each on 32 vCPUs (AMD EPYC, Intel Xeon).", "sketches of the reaction's routes from a model of springs: 6 s on 2 vCPUs (AMD EPYC).", "searches for saddles and their ends with a learned potential, and not DFT (260 atoms): 56 s on one shared H100.", "r²SCAN single point in our DFT code, 4 runs (260 atoms): 147 to 226 s each on 16 vCPUs (AMD EPYC).", "r²SCAN relaxation of a reaction's end in our DFT code, 8 runs (260 atoms): 250 to 562 s each on 16 vCPUs (AMD EPYC).", "r²SCAN elastic band in our DFT code, 2 runs (260 atoms): 1,393 to 1,839 s each on 32 vCPUs (AMD EPYC).", "HSE06 single point with a search for lower states in our DFT code, 4 runs (260 atoms): 64 to 113 s each on one H200.", "HISS single point with a search for lower states in our DFT code, 4 runs (260 atoms): 90 to 159 s each on one H200.", "r²SCAN displacements of hydrogen in our DFT code, 3 runs (260 atoms): 373 to 422 s each on 16 vCPUs (AMD EPYC, Intel Xeon)."]}